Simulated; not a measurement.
{"material": "amorphous BaTiO₃ on 4H-SiC", "family": "amorphous insulators on GaN and silicon carbide", "design": {"channel": "4H-SiC", "host": "Ba", "guest": "Ti", "share": 0.5, "nitrogen": 0}, "what": "one periodic stack of amorphous BaTiO₃ and 4H-SiC(0001), with two interfaces", "formula": "Ba18Ti18C120H24O66Si120", "method": "Quenched from the melt with the learned potential PET-MAD, and partly relaxed in r²SCAN with the channel's inner planes held. The barriers use this stack's line-up, HSE06 edges for the channel, and dielectric-dependent PBE0 edges for the vibrating glass. The channel is two mirrored halves, whose backs are capped with hydrogen and face each other across a gap.", "check_against_measurements": {"summary": "Barriers for holes were compared with 18 photoemission values from three groups, mostly of simple oxides on GaN. A change of insulator within one group's values was 0.63 eV off, against 1.03 eV for predicting no change, but among the metal oxides alone it was hardly better than predicting no change. Barriers for electrons failed the same check (1.6 eV off, no better than no change), and oxynitrides, the interface's own dipole and the other properties are unchecked.", "properties": {"barrier for holes": {"bar": "missed, with an error in a change of 0.63 eV, where 0.5 was allowed and predicting no change gives 1.03", "least_change_taken_as_resolved": "0.65 eV"}}, "failed": {"barrier for electrons": "an error in a change of 1.63 eV, against a bar of 0.50 and 1.60 for predicting no change"}}, "known_limit": "Against 12 measured cases on GaN and SiC, ten of this method's conduction edges were within about 0.8 eV, as often high as low. MgO's was about 3 eV too low, and that of an oxide of Al and Ti 1.5 eV too high. So a change in the barrier for electrons between insulators was no better than predicting none.", "caveats": ["By our own rule, a cell is partly crystallised if its cations' strongest Bragg peak is over half a perfect crystal's. Glassy ones have 0.15 to 0.4 of it, and some lie between.", "The hybrid's gaps of these glasses can miss those of real films by about 2 eV either way. Silica's is 9.9 eV against a measured 8.9 (Afanas'ev and Stesmans, 2000), and MgO's barriers on GaN are 2.3 eV for holes and 0.1 for electrons, against a measured 1.2 and 2.8 (Supardan and colleagues, 2019)."], "quench_ps": 13.8, "partly_crystallised": false, "strongest_bragg_peak_of_the_cations": 0.235, "barriers_ev": {"electrons": 1.313, "holes": 1.439}, "r2scan_gap_at_one_k_point_ev": 1.834, "largest_force_left_ev_angstrom": 0.063, "structure_from_learned_potential": {"lattice_angstrom": [[9.228, 5.328, 0.0], [-9.228, 5.328, 0.0], [0.0, 0.0, 46.879]], "sites_fractional": [["Si", 0.9965, 0.4957, 0.5828], ["Si", 0.164, 0.8264, 0.583], ["Si", 0.9995, 0.9935, 0.5856], ["Si", 0.164, 0.3314, 0.5839], ["Si", 0.3317, 0.6654, 0.5853], ["Si", 0.3328, 0.1629, 0.5737], ["Si", 0.4892, 0.4917, 0.5851], ["Si", 0.6648, 0.8295, 0.5895], ["Si", 0.5006, 0.0046, 0.5877], ["Si", 0.6635, 0.3327, 0.5864], ["Si", 0.8356, 0.6647, 0.5848], ["Si", 0.8322, 0.1643, 0.5878], ["C", 0.1657, 0.6626, 0.5703], ["C", 0.3318, 0.9951, 0.5706], ["C", 0.1642, 0.1637, 0.5717], ["C", 0.3291, 0.4987, 0.5707], ["C", 0.4999, 0.8342, 0.5738], ["C", 0.499, 0.3314, 0.5701], ["C", 0.6634, 0.6617, 0.5735], ["C", 0.833, 0.9963, 0.5737], ["C", 0.6668, 0.1671, 0.5727], ["C", 0.8304, 0.4972, 0.5713], ["C", 0.9995, 0.8313, 0.5705], ["C", 0.9972, 0.3285, 0.571], ["Si", 0.1666, 0.6656, 0.5305], ["Si", 0.3338, 0.9983, 0.5298], ["Si", 0.1647, 0.1662, 0.5299], ["Si", 0.3326, 0.5008, 0.5308], ["Si", 0.5009, 0.8339, 0.5323], ["Si", 0.5015, 0.3343, 0.5298], ["Si", 0.666, 0.6665, 0.5321], ["Si", 0.8323, 0.9986, 0.5323], ["Si", 0.6674, 0.1666, 0.532], ["Si", 0.8326, 0.4993, 0.531], ["Si", 0.9989, 0.8326, 0.5306], ["Si", 0.999, 0.3324, 0.5309], ["C", 0.1667, 0.5, 0.5175], ["C", 0.3333, 0.8333, 0.5175], ["C", 0.1667, 1.0, 0.5175], ["C", 0.3333, 0.3333, 0.5175], ["C", 0.5, 0.6667, 0.5175], ["C", 0.5, 0.1667, 0.5175], ["C", 0.6667, 0.5, 0.5175], ["C", 0.8333, 0.8333, 0.5175], ["C", 0.6667, 1.0, 0.5175], ["C", 0.8333, 0.3333, 0.5175], ["C", 0.0, 0.6667, 0.5175], ["C", 0.0, 0.1667, 0.5175], ["Si", 0.1667, 0.5, 0.4772], ["Si", 0.3333, 0.8333, 0.4772], ["Si", 0.1667, 1.0, 0.4772], ["Si", 0.3333, 0.3333, 0.4772], ["Si", 0.5, 0.6667, 0.4772], ["Si", 0.5, 0.1667, 0.4772], ["Si", 0.6667, 0.5, 0.4772], ["Si", 0.8333, 0.8333, 0.4772], ["Si", 0.6667, 1.0, 0.4772], ["Si", 0.8333, 0.3333, 0.4772], ["Si", 0.0, 0.6667, 0.4772], ["Si", 0.0, 0.1667, 0.4772], ["C", 0.1667, 0.6667, 0.4637], ["C", 0.3333, 0.0, 0.4637], ["C", 0.1667, 0.1667, 0.4637], ["C", 0.3333, 0.5, 0.4637], ["C", 0.5, 0.8333, 0.4637], ["C", 0.5, 0.3333, 0.4637], ["C", 0.6667, 0.6667, 0.4637], ["C", 0.8333, 0.0, 0.4637], ["C", 0.6667, 0.1667, 0.4637], ["C", 0.8333, 0.5, 0.4637], ["C", 0.0, 0.8333, 0.4637], ["C", 0.0, 0.3333, 0.4637], ["Si", 0.1667, 0.6667, 0.4234], ["Si", 0.3333, 0.0, 0.4234], ["Si", 0.1667, 0.1667, 0.4234], ["Si", 0.3333, 0.5, 0.4234], ["Si", 0.5, 0.8333, 0.4234], ["Si", 0.5, 0.3333, 0.4234], ["Si", 0.6667, 0.6667, 0.4234], ["Si", 0.8333, 0.0, 0.4234], ["Si", 0.6667, 0.1667, 0.4234], ["Si", 0.8333, 0.5, 0.4234], ["Si", 0.0, 0.8333, 0.4234], ["Si", 0.0, 0.3333, 0.4234], ["C", 1.0, 0.5, 0.4101], ["C", 0.1667, 0.8333, 0.4101], ["C", 0.0, 0.0, 0.4101], ["C", 0.1667, 0.3333, 0.4101], ["C", 0.3333, 0.6667, 0.4101], ["C", 0.3333, 0.1667, 0.4101], ["C", 0.5, 0.5, 0.4101], ["C", 0.6667, 0.8333, 0.4101], ["C", 0.5, 1.0, 0.4101], ["C", 0.6667, 0.3333, 0.4101], ["C", 0.8333, 0.6667, 0.4101], ["C", 0.8333, 0.1667, 0.4101], ["Si", 1.0, 0.5, 0.3697], ["Si", 0.1667, 0.8333, 0.3697], ["Si", 0.0, 0.0, 0.3697], ["Si", 0.1667, 0.3333, 0.3697], ["Si", 0.3333, 0.6667, 0.3697], ["Si", 0.3333, 0.1667, 0.3697], ["Si", 0.5, 0.5, 0.3697], ["Si", 0.6667, 0.8333, 0.3697], ["Si", 0.5, 1.0, 0.3697], ["Si", 0.6667, 0.3333, 0.3697], ["Si", 0.8333, 0.6667, 0.3697], ["Si", 0.8333, 0.1667, 0.3697], ["C", 0.1667, 0.6667, 0.3563], ["C", 0.3333, 0.0, 0.3563], ["C", 0.1667, 0.1667, 0.3563], ["C", 0.3333, 0.5, 0.3563], ["C", 0.5, 0.8333, 0.3563], ["C", 0.5, 0.3333, 0.3563], ["C", 0.6667, 0.6667, 0.3563], ["C", 0.8333, 0.0, 0.3563], ["C", 0.6667, 0.1667, 0.3563], ["C", 0.8333, 0.5, 0.3563], ["C", 0.0, 0.8333, 0.3563], ["C", 0.0, 0.3333, 0.3563], ["H", 0.1667, 0.6667, 0.3335], ["H", 0.3333, 0.0, 0.3335], ["H", 0.1667, 0.1667, 0.3335], ["H", 0.3333, 0.5, 0.3335], ["H", 0.5, 0.8333, 0.3335], ["H", 0.5, 0.3333, 0.3335], ["H", 0.6667, 0.6667, 0.3335], ["H", 0.8333, 0.0, 0.3335], ["H", 0.6667, 0.1667, 0.3335], ["H", 0.8333, 0.5, 0.3335], ["H", 0.0, 0.8333, 0.3335], ["H", 0.0, 0.3333, 0.3335], ["Si", 0.002, 0.5039, 0.9986], ["Si", 0.1661, 0.8359, 0.0001], ["Si", 0.003, 0.001, 0.0004], ["Si", 0.1677, 0.3353, 0.0098], ["Si", 0.3326, 0.6723, 0.9993], ["Si", 0.3409, 0.1708, 0.9999], ["Si", 0.4955, 0.4984, 0.9978], ["Si", 0.6697, 0.8359, 0.9988], ["Si", 0.5046, 0.0037, 0.0003], ["Si", 0.6717, 0.3379, 0.9976], ["Si", 0.8287, 0.6656, 0.999], ["Si", 0.8353, 0.1646, 0.9991], ["C", 0.1673, 0.67, 0.0132], ["C", 0.3354, 0.0021, 0.0133], ["C", 0.1708, 0.168, 0.0136], ["C", 0.333, 0.505, 0.0136], ["C", 0.5019, 0.8348, 0.0129], ["C", 0.5031, 0.3364, 0.0126], ["C", 0.6622, 0.6662, 0.0126], ["C", 0.8367, 0.0007, 0.0134], ["C", 0.671, 0.1694, 0.0127], ["C", 0.8358, 0.5022, 0.013], ["C", 0.9997, 0.8345, 0.0133], ["C", 0.9992, 0.334, 0.0134], ["Si", 0.1665, 0.6677, 0.0535], ["Si", 0.3342, 0.0004, 0.0536], ["Si", 0.1674, 0.1658, 0.0547], ["Si", 0.3346, 0.5023, 0.0545], ["Si", 0.5005, 0.8337, 0.0534], ["Si", 0.5017, 0.3343, 0.053], ["Si", 0.6659, 0.6663, 0.053], ["Si", 0.8332, 0.9992, 0.0536], ["Si", 0.6673, 0.1672, 0.0531], ["Si", 0.8335, 0.5006, 0.053], ["Si", 0.9992, 0.8328, 0.0535], ["Si", 0.9984, 0.3335, 0.0545], ["C", 0.1667, 0.5, 0.067], ["C", 0.3333, 0.8333, 0.067], ["C", 0.1667, 1.0, 0.067], ["C", 0.3333, 0.3333, 0.067], ["C", 0.5, 0.6667, 0.067], ["C", 0.5, 0.1667, 0.067], ["C", 0.6667, 0.5, 0.067], ["C", 0.8333, 0.8333, 0.067], ["C", 0.6667, 1.0, 0.067], ["C", 0.8333, 0.3333, 0.067], ["C", 0.0, 0.6667, 0.067], ["C", 0.0, 0.1667, 0.067], ["Si", 0.1667, 0.5, 0.1074], ["Si", 0.3333, 0.8333, 0.1074], ["Si", 0.1667, 1.0, 0.1074], ["Si", 0.3333, 0.3333, 0.1074], ["Si", 0.5, 0.6667, 0.1074], ["Si", 0.5, 0.1667, 0.1074], ["Si", 0.6667, 0.5, 0.1074], ["Si", 0.8333, 0.8333, 0.1074], ["Si", 0.6667, 1.0, 0.1074], ["Si", 0.8333, 0.3333, 0.1074], ["Si", 0.0, 0.6667, 0.1074], ["Si", 0.0, 0.1667, 0.1074], ["C", 0.1667, 0.6667, 0.1209], ["C", 0.3333, 0.0, 0.1209], ["C", 0.1667, 0.1667, 0.1209], ["C", 0.3333, 0.5, 0.1209], ["C", 0.5, 0.8333, 0.1209], ["C", 0.5, 0.3333, 0.1209], ["C", 0.6667, 0.6667, 0.1209], ["C", 0.8333, 0.0, 0.1209], ["C", 0.6667, 0.1667, 0.1209], ["C", 0.8333, 0.5, 0.1209], ["C", 0.0, 0.8333, 0.1209], ["C", 0.0, 0.3333, 0.1209], ["Si", 0.1667, 0.6667, 0.1611], ["Si", 0.3333, 0.0, 0.1611], ["Si", 0.1667, 0.1667, 0.1611], ["Si", 0.3333, 0.5, 0.1611], ["Si", 0.5, 0.8333, 0.1611], ["Si", 0.5, 0.3333, 0.1611], ["Si", 0.6667, 0.6667, 0.1611], ["Si", 0.8333, 0.0, 0.1611], ["Si", 0.6667, 0.1667, 0.1611], ["Si", 0.8333, 0.5, 0.1611], ["Si", 0.0, 0.8333, 0.1611], ["Si", 0.0, 0.3333, 0.1611], ["C", 1.0, 0.5, 0.1744], ["C", 0.1667, 0.8333, 0.1744], ["C", 0.0, 0.0, 0.1744], ["C", 0.1667, 0.3333, 0.1744], ["C", 0.3333, 0.6667, 0.1744], ["C", 0.3333, 0.1667, 0.1744], ["C", 0.5, 0.5, 0.1744], ["C", 0.6667, 0.8333, 0.1744], ["C", 0.5, 1.0, 0.1744], ["C", 0.6667, 0.3333, 0.1744], ["C", 0.8333, 0.6667, 0.1744], ["C", 0.8333, 0.1667, 0.1744], ["Si", 1.0, 0.5, 0.2148], ["Si", 0.1667, 0.8333, 0.2148], ["Si", 0.0, 0.0, 0.2148], ["Si", 0.1667, 0.3333, 0.2148], ["Si", 0.3333, 0.6667, 0.2148], ["Si", 0.3333, 0.1667, 0.2148], ["Si", 0.5, 0.5, 0.2148], ["Si", 0.6667, 0.8333, 0.2148], ["Si", 0.5, 1.0, 0.2148], ["Si", 0.6667, 0.3333, 0.2148], ["Si", 0.8333, 0.6667, 0.2148], ["Si", 0.8333, 0.1667, 0.2148], ["C", 0.1667, 0.6667, 0.2283], ["C", 0.3333, 0.0, 0.2283], ["C", 0.1667, 0.1667, 0.2283], ["C", 0.3333, 0.5, 0.2283], ["C", 0.5, 0.8333, 0.2283], ["C", 0.5, 0.3333, 0.2283], ["C", 0.6667, 0.6667, 0.2283], ["C", 0.8333, 0.0, 0.2283], ["C", 0.6667, 0.1667, 0.2283], ["C", 0.8333, 0.5, 0.2283], ["C", 0.0, 0.8333, 0.2283], ["C", 0.0, 0.3333, 0.2283], ["H", 0.1667, 0.6667, 0.2511], ["H", 0.3333, 0.0, 0.2511], ["H", 0.1667, 0.1667, 0.2511], ["H", 0.3333, 0.5, 0.2511], ["H", 0.5, 0.8333, 0.2511], ["H", 0.5, 0.3333, 0.2511], ["H", 0.6667, 0.6667, 0.2511], ["H", 0.8333, 0.0, 0.2511], ["H", 0.6667, 0.1667, 0.2511], ["H", 0.8333, 0.5, 0.2511], ["H", 0.0, 0.8333, 0.2511], ["H", 0.0, 0.3333, 0.2511], ["Ti", 0.8584, 0.9899, 0.9421], ["O", 0.4579, 0.4863, 0.9648], ["O", 0.0938, 0.4641, 0.6696], ["O", 0.1974, 0.92, 0.6657], ["Ti", 0.1497, 0.4813, 0.635], ["O", 0.0564, 0.126, 0.8632], ["O", 0.6861, 0.8581, 0.9639], ["Ba", 0.4151, 0.8631, 0.664], ["O", 0.0089, 0.3574, 0.841], ["O", 0.1254, 0.1089, 0.6964], ["Ti", 0.5444, 0.4188, 0.8538], ["O", 0.484, 0.0212, 0.6212], ["O", 0.925, 0.8055, 0.6736], ["Ti", 0.1193, 0.6824, 0.7935], ["Ti", 0.1383, 0.9454, 0.7013], ["O", 0.2022, 0.8574, 0.7729], ["O", 0.7828, 0.8917, 0.8625], ["Ba", 0.3876, 0.9014, 0.8622], ["O", 0.9017, 0.1103, 0.9117], ["O", 0.3485, 0.3224, 0.8388], ["O", 0.8333, 0.267, 0.7409], ["Ti", 0.2639, 0.1986, 0.8713], ["O", 0.4836, 0.8353, 0.9135], ["O", 0.6507, 0.3791, 0.7792], ["O", 0.8537, 0.1598, 0.9647], ["O", 0.0052, 0.8125, 0.7267], ["O", 0.6491, 0.3476, 0.6202], ["O", 0.8381, 0.9996, 0.7259], ["O", 0.5062, 0.0002, 0.9651], ["O", 0.9172, 0.5936, 0.7989], ["Ba", 0.9475, 0.9469, 0.77], ["O", 0.7882, 0.5231, 0.7006], ["O", 0.6675, 0.0834, 0.6949], ["O", 0.1877, 0.7007, 0.8293], ["O", 0.3131, 0.6494, 0.6209], ["Ba", 0.3326, 0.2003, 0.643], ["O", 0.1633, 0.8185, 0.6174], ["O", 0.5351, 0.0425, 0.8154], ["O", 0.9999, 0.4914, 0.618], ["Ti", 0.2726, 0.2841, 0.7145], ["Ti", 0.9457, 0.9446, 0.8835], ["Ti", 0.687, 0.7425, 0.8369], ["Ti", 0.8102, 0.6894, 0.7141], ["O", 0.025, 0.9885, 0.6212], ["Ti", 0.3503, 0.8844, 0.7461], ["O", 0.9991, 0.8149, 0.8785], ["O", 0.3323, 0.683, 0.9642], ["O", 0.6653, 0.7138, 0.7007], ["Ba", 0.8212, 0.2849, 0.7981], ["O", 0.5772, 0.5413, 0.814], ["O", 0.1222, 0.5307, 0.7788], ["O", 0.6642, 0.8231, 0.6239], ["Ba", 0.286, 0.5145, 0.8203], ["O", 0.4235, 0.3389, 0.6892], ["O", 0.5438, 0.7856, 0.8257], ["O", 0.0223, 0.017, 0.9649], ["O", 0.1576, 0.3249, 0.6193], ["Ba", 0.5793, 0.2822, 0.7271], ["O", 0.0162, 0.4993, 0.9647], ["Ti", 0.7287, 0.5654, 0.7892], ["O", 0.6759, 0.3374, 0.9638], ["Ti", 0.2131, 0.022, 0.9398], ["Ba", 0.962, 0.6498, 0.929], ["O", 0.3053, 0.9423, 0.9192], ["O", 0.5393, 0.0317, 0.7519], ["O", 0.2888, 0.0656, 0.8553], ["Ba", 0.3955, 0.1701, 0.7999], ["Ba", 0.4687, 0.6253, 0.74], ["O", 0.8216, 0.7732, 0.811], ["Ti", 0.0205, 0.29, 0.8751], ["O", 0.3413, 0.2735, 0.7488], ["Ba", 0.6928, 0.2078, 0.9234], ["Ba", 0.1368, 0.366, 0.9394], ["Ti", 0.3864, 0.851, 0.9412], ["Ba", 0.0539, 0.5118, 0.7236], ["O", 0.4526, 0.4552, 0.6181], ["O", 0.7421, 0.0074, 0.7804], ["O", 0.8191, 0.6671, 0.9653], ["Ti", 0.5615, 0.9158, 0.7956], ["O", 0.1614, 0.0935, 0.9114], ["O", 0.1681, 0.8453, 0.9649], ["O", 0.8381, 0.1692, 0.6221], ["O", 0.8494, 0.848, 0.9197], ["O", 0.6502, 0.6068, 0.8674], ["Ba", 0.5753, 0.6346, 0.9217], ["Ti", 0.7293, 0.0789, 0.7323], ["O", 0.6638, 0.3581, 0.8439], ["O", 0.2353, 0.4252, 0.7186], ["Ba", 0.7942, 0.3218, 0.6583], ["O", 0.8657, 0.6807, 0.6196], ["O", 0.7376, 0.651, 0.7537], ["Ti", 0.0253, 0.8329, 0.6402], ["O", 0.2046, 0.3869, 0.8865], ["O", 0.3246, 0.7573, 0.7191], ["O", 0.9421, 0.3823, 0.8978], ["Ba", 0.6391, 0.5871, 0.6534], ["O", 0.4049, 0.7762, 0.7751], ["Ba", 0.8454, 0.0069, 0.6681], ["O", 0.4529, 0.3239, 0.8878], ["O", 0.3058, 0.0063, 0.7205], ["O", 0.3288, 0.1616, 0.9649], ["Ba", 0.9295, 0.5638, 0.8555]]}, "structure_after_r2scan": {"lattice_angstrom": [[9.228, 5.328, 0.0], [-9.228, 5.328, 0.0], [0.0, 0.0, 46.879]], "sites_fractional": [["Si", 0.9959, 0.4972, 0.5828], ["Si", 0.1639, 0.8276, 0.5834], ["Si", 0.9986, 0.9965, 0.5851], ["Si", 0.1638, 0.3351, 0.5839], ["Si", 0.3323, 0.6675, 0.5849], ["Si", 0.3338, 0.1644, 0.5757], ["Si", 0.4887, 0.4918, 0.5849], ["Si", 0.6646, 0.8297, 0.5888], ["Si", 0.5024, 0.0053, 0.5873], ["Si", 0.6643, 0.3346, 0.586], ["Si", 0.8358, 0.6667, 0.5843], ["Si", 0.8315, 0.1652, 0.5876], ["C", 0.1654, 0.664, 0.5704], ["C", 0.3319, 0.9964, 0.571], ["C", 0.1653, 0.1665, 0.5719], ["C", 0.3296, 0.5005, 0.5706], ["C", 0.5004, 0.835, 0.5733], ["C", 0.4988, 0.3319, 0.57], ["C", 0.6631, 0.6619, 0.5731], ["C", 0.8322, 0.9977, 0.5732], ["C", 0.6672, 0.1685, 0.5724], ["C", 0.8311, 0.4992, 0.5709], ["C", 0.0003, 0.8339, 0.5704], ["C", 0.9967, 0.3301, 0.5709], ["Si", 0.1664, 0.6658, 0.5306], ["Si", 0.3337, 0.9988, 0.5301], ["Si", 0.1655, 0.1667, 0.5301], ["Si", 0.3326, 0.5011, 0.5308], ["Si", 0.5009, 0.8339, 0.5322], ["Si", 0.5011, 0.3338, 0.5299], ["Si", 0.6658, 0.6662, 0.5321], ["Si", 0.8322, 0.9988, 0.5322], ["Si", 0.6675, 0.167, 0.532], ["Si", 0.8328, 0.4994, 0.5309], ["Si", 0.9992, 0.833, 0.5306], ["Si", 0.9989, 0.3327, 0.531], ["C", 0.1667, 0.5, 0.5175], ["C", 0.3333, 0.8333, 0.5175], ["C", 0.1667, 1.0, 0.5175], ["C", 0.3333, 0.3333, 0.5175], ["C", 0.5, 0.6667, 0.5175], ["C", 0.5, 0.1667, 0.5175], ["C", 0.6667, 0.5, 0.5175], ["C", 0.8333, 0.8333, 0.5175], ["C", 0.6667, 1.0, 0.5175], ["C", 0.8333, 0.3333, 0.5175], ["C", 0.0, 0.6667, 0.5175], ["C", 0.0, 0.1667, 0.5175], ["Si", 0.1667, 0.5, 0.4772], ["Si", 0.3333, 0.8333, 0.4772], ["Si", 0.1667, 1.0, 0.4772], ["Si", 0.3333, 0.3333, 0.4772], ["Si", 0.5, 0.6667, 0.4772], ["Si", 0.5, 0.1667, 0.4772], ["Si", 0.6667, 0.5, 0.4772], ["Si", 0.8333, 0.8333, 0.4772], ["Si", 0.6667, 1.0, 0.4772], ["Si", 0.8333, 0.3333, 0.4772], ["Si", 0.0, 0.6667, 0.4772], ["Si", 0.0, 0.1667, 0.4772], ["C", 0.1667, 0.6667, 0.4637], ["C", 0.3333, 0.0, 0.4637], ["C", 0.1667, 0.1667, 0.4637], ["C", 0.3333, 0.5, 0.4637], ["C", 0.5, 0.8333, 0.4637], ["C", 0.5, 0.3333, 0.4637], ["C", 0.6667, 0.6667, 0.4637], ["C", 0.8333, 0.0, 0.4637], ["C", 0.6667, 0.1667, 0.4637], ["C", 0.8333, 0.5, 0.4637], ["C", 0.0, 0.8333, 0.4637], ["C", 0.0, 0.3333, 0.4637], ["Si", 0.1667, 0.6667, 0.4234], ["Si", 0.3333, 0.0, 0.4234], ["Si", 0.1667, 0.1667, 0.4234], ["Si", 0.3333, 0.5, 0.4234], ["Si", 0.5, 0.8333, 0.4234], ["Si", 0.5, 0.3333, 0.4234], ["Si", 0.6667, 0.6667, 0.4234], ["Si", 0.8333, 0.0, 0.4234], ["Si", 0.6667, 0.1667, 0.4234], ["Si", 0.8333, 0.5, 0.4234], ["Si", 0.0, 0.8333, 0.4234], ["Si", 0.0, 0.3333, 0.4234], ["C", 1.0, 0.5, 0.4101], ["C", 0.1667, 0.8333, 0.4101], ["C", 0.0, 0.0, 0.4101], ["C", 0.1667, 0.3333, 0.4101], ["C", 0.3333, 0.6667, 0.4101], ["C", 0.3333, 0.1667, 0.4101], ["C", 0.5, 0.5, 0.4101], ["C", 0.6667, 0.8333, 0.4101], ["C", 0.5, 1.0, 0.4101], ["C", 0.6667, 0.3333, 0.4101], ["C", 0.8333, 0.6667, 0.4101], ["C", 0.8333, 0.1667, 0.4101], ["Si", 1.0, 0.5, 0.3697], ["Si", 0.1667, 0.8333, 0.3697], ["Si", 0.0, 0.0, 0.3697], ["Si", 0.1667, 0.3333, 0.3697], ["Si", 0.3333, 0.6667, 0.3697], ["Si", 0.3333, 0.1667, 0.3697], ["Si", 0.5, 0.5, 0.3697], ["Si", 0.6667, 0.8333, 0.3697], ["Si", 0.5, 1.0, 0.3697], ["Si", 0.6667, 0.3333, 0.3697], ["Si", 0.8333, 0.6667, 0.3697], ["Si", 0.8333, 0.1667, 0.3697], ["C", 0.1667, 0.6667, 0.3563], ["C", 0.3333, 0.0, 0.3563], ["C", 0.1667, 0.1667, 0.3563], ["C", 0.3333, 0.5, 0.3563], ["C", 0.5, 0.8333, 0.3563], ["C", 0.5, 0.3333, 0.3563], ["C", 0.6667, 0.6667, 0.3563], ["C", 0.8333, 0.0, 0.3563], ["C", 0.6667, 0.1667, 0.3563], ["C", 0.8333, 0.5, 0.3563], ["C", 0.0, 0.8333, 0.3563], ["C", 0.0, 0.3333, 0.3563], ["H", 0.1667, 0.6667, 0.3335], ["H", 0.3333, 0.0, 0.3335], ["H", 0.1667, 0.1667, 0.3335], ["H", 0.3333, 0.5, 0.3335], ["H", 0.5, 0.8333, 0.3335], ["H", 0.5, 0.3333, 0.3335], ["H", 0.6667, 0.6667, 0.3335], ["H", 0.8333, 0.0, 0.3335], ["H", 0.6667, 0.1667, 0.3335], ["H", 0.8333, 0.5, 0.3335], ["H", 0.0, 0.8333, 0.3335], ["H", 0.0, 0.3333, 0.3335], ["Si", 0.0036, 0.5011, 0.9991], ["Si", 0.1654, 0.8334, 0.9999], ["Si", 0.0025, 0.9994, 0.0007], ["Si", 0.1671, 0.3343, 0.0098], ["Si", 0.3323, 0.6716, 0.9992], ["Si", 0.3396, 0.1688, 1.0], ["Si", 0.4953, 0.4975, 0.9975], ["Si", 0.669, 0.8351, 0.9989], ["Si", 0.5022, 0.0019, 0.0002], ["Si", 0.6728, 0.338, 0.9972], ["Si", 0.8292, 0.666, 0.9989], ["Si", 0.835, 0.1635, 0.9995], ["C", 0.1673, 0.6685, 0.0134], ["C", 0.3343, 0.0006, 0.0134], ["C", 0.1701, 0.1672, 0.0136], ["C", 0.3328, 0.5039, 0.0134], ["C", 0.5018, 0.8345, 0.0128], ["C", 0.5032, 0.3354, 0.0122], ["C", 0.662, 0.6653, 0.0125], ["C", 0.8362, 0.9992, 0.0136], ["C", 0.6697, 0.1683, 0.0124], ["C", 0.8367, 0.502, 0.0127], ["C", 0.9999, 0.8335, 0.0133], ["C", 0.9987, 0.332, 0.014], ["Si", 0.1665, 0.6675, 0.0534], ["Si", 0.334, 0.0001, 0.0535], ["Si", 0.1672, 0.1657, 0.0547], ["Si", 0.3343, 0.502, 0.0544], ["Si", 0.5003, 0.8335, 0.0532], ["Si", 0.5018, 0.334, 0.0527], ["Si", 0.6657, 0.6659, 0.0528], ["Si", 0.833, 0.9987, 0.0536], ["Si", 0.667, 0.1669, 0.0529], ["Si", 0.8338, 0.5006, 0.0528], ["Si", 0.9992, 0.8325, 0.0534], ["Si", 0.9984, 0.3331, 0.0546], ["C", 0.1667, 0.5, 0.067], ["C", 0.3333, 0.8333, 0.067], ["C", 0.1667, 1.0, 0.067], ["C", 0.3333, 0.3333, 0.067], ["C", 0.5, 0.6667, 0.067], ["C", 0.5, 0.1667, 0.067], ["C", 0.6667, 0.5, 0.067], ["C", 0.8333, 0.8333, 0.067], ["C", 0.6667, 1.0, 0.067], ["C", 0.8333, 0.3333, 0.067], ["C", 0.0, 0.6667, 0.067], ["C", 0.0, 0.1667, 0.067], ["Si", 0.1667, 0.5, 0.1074], ["Si", 0.3333, 0.8333, 0.1074], ["Si", 0.1667, 1.0, 0.1074], ["Si", 0.3333, 0.3333, 0.1074], ["Si", 0.5, 0.6667, 0.1074], ["Si", 0.5, 0.1667, 0.1074], ["Si", 0.6667, 0.5, 0.1074], ["Si", 0.8333, 0.8333, 0.1074], ["Si", 0.6667, 1.0, 0.1074], ["Si", 0.8333, 0.3333, 0.1074], ["Si", 0.0, 0.6667, 0.1074], ["Si", 0.0, 0.1667, 0.1074], ["C", 0.1667, 0.6667, 0.1209], ["C", 0.3333, 0.0, 0.1209], ["C", 0.1667, 0.1667, 0.1209], ["C", 0.3333, 0.5, 0.1209], ["C", 0.5, 0.8333, 0.1209], ["C", 0.5, 0.3333, 0.1209], ["C", 0.6667, 0.6667, 0.1209], ["C", 0.8333, 0.0, 0.1209], ["C", 0.6667, 0.1667, 0.1209], ["C", 0.8333, 0.5, 0.1209], ["C", 0.0, 0.8333, 0.1209], ["C", 0.0, 0.3333, 0.1209], ["Si", 0.1667, 0.6667, 0.1611], ["Si", 0.3333, 0.0, 0.1611], ["Si", 0.1667, 0.1667, 0.1611], ["Si", 0.3333, 0.5, 0.1611], ["Si", 0.5, 0.8333, 0.1611], ["Si", 0.5, 0.3333, 0.1611], ["Si", 0.6667, 0.6667, 0.1611], ["Si", 0.8333, 0.0, 0.1611], ["Si", 0.6667, 0.1667, 0.1611], ["Si", 0.8333, 0.5, 0.1611], ["Si", 0.0, 0.8333, 0.1611], ["Si", 0.0, 0.3333, 0.1611], ["C", 1.0, 0.5, 0.1744], ["C", 0.1667, 0.8333, 0.1744], ["C", 0.0, 0.0, 0.1744], ["C", 0.1667, 0.3333, 0.1744], ["C", 0.3333, 0.6667, 0.1744], ["C", 0.3333, 0.1667, 0.1744], ["C", 0.5, 0.5, 0.1744], ["C", 0.6667, 0.8333, 0.1744], ["C", 0.5, 1.0, 0.1744], ["C", 0.6667, 0.3333, 0.1744], ["C", 0.8333, 0.6667, 0.1744], ["C", 0.8333, 0.1667, 0.1744], ["Si", 1.0, 0.5, 0.2148], ["Si", 0.1667, 0.8333, 0.2148], ["Si", 0.0, 0.0, 0.2148], ["Si", 0.1667, 0.3333, 0.2148], ["Si", 0.3333, 0.6667, 0.2148], ["Si", 0.3333, 0.1667, 0.2148], ["Si", 0.5, 0.5, 0.2148], ["Si", 0.6667, 0.8333, 0.2148], ["Si", 0.5, 1.0, 0.2148], ["Si", 0.6667, 0.3333, 0.2148], ["Si", 0.8333, 0.6667, 0.2148], ["Si", 0.8333, 0.1667, 0.2148], ["C", 0.1667, 0.6667, 0.2283], ["C", 0.3333, 0.0, 0.2283], ["C", 0.1667, 0.1667, 0.2283], ["C", 0.3333, 0.5, 0.2283], ["C", 0.5, 0.8333, 0.2283], ["C", 0.5, 0.3333, 0.2283], ["C", 0.6667, 0.6667, 0.2283], ["C", 0.8333, 0.0, 0.2283], ["C", 0.6667, 0.1667, 0.2283], ["C", 0.8333, 0.5, 0.2283], ["C", 0.0, 0.8333, 0.2283], ["C", 0.0, 0.3333, 0.2283], ["H", 0.1667, 0.6667, 0.2511], ["H", 0.3333, 0.0, 0.2511], ["H", 0.1667, 0.1667, 0.2511], ["H", 0.3333, 0.5, 0.2511], ["H", 0.5, 0.8333, 0.2511], ["H", 0.5, 0.3333, 0.2511], ["H", 0.6667, 0.6667, 0.2511], ["H", 0.8333, 0.0, 0.2511], ["H", 0.6667, 0.1667, 0.2511], ["H", 0.8333, 0.5, 0.2511], ["H", 0.0, 0.8333, 0.2511], ["H", 0.0, 0.3333, 0.2511], ["Ti", 0.8572, 0.99, 0.9428], ["O", 0.4567, 0.4862, 0.9643], ["O", 0.1073, 0.4832, 0.6706], ["O", 0.1932, 0.9494, 0.6636], ["Ti", 0.1497, 0.4924, 0.6353], ["O", 0.0533, 0.1628, 0.8662], ["O", 0.6847, 0.8573, 0.964], ["Ba", 0.3925, 0.8725, 0.6636], ["O", 0.9996, 0.3858, 0.8401], ["O", 0.1006, 0.1124, 0.6954], ["Ti", 0.5248, 0.4483, 0.8518], ["O", 0.4923, 0.0207, 0.6209], ["O", 0.9244, 0.8067, 0.6727], ["Ti", 0.0836, 0.6949, 0.7935], ["Ti", 0.1139, 0.9483, 0.6998], ["O", 0.1809, 0.8641, 0.7718], ["O", 0.7668, 0.9268, 0.8603], ["Ba", 0.3714, 0.9086, 0.862], ["O", 0.8947, 0.1137, 0.9131], ["O", 0.325, 0.3413, 0.8386], ["O", 0.8009, 0.281, 0.7399], ["Ti", 0.2577, 0.2208, 0.8724], ["O", 0.4652, 0.8377, 0.9134], ["O", 0.615, 0.3912, 0.7789], ["O", 0.8538, 0.1579, 0.9653], ["O", 0.9808, 0.8192, 0.7264], ["O", 0.6537, 0.3543, 0.6198], ["O", 0.8256, 0.0237, 0.7248], ["O", 0.4969, 0.9968, 0.9649], ["O", 0.8815, 0.6042, 0.7994], ["Ba", 0.9359, 0.9723, 0.7677], ["O", 0.7632, 0.5234, 0.7006], ["O", 0.6424, 0.0875, 0.6942], ["O", 0.1617, 0.7182, 0.8283], ["O", 0.3138, 0.6545, 0.6205], ["Ba", 0.2966, 0.2263, 0.6486], ["O", 0.162, 0.8188, 0.6179], ["O", 0.5148, 0.0552, 0.8135], ["O", 0.9968, 0.4934, 0.618], ["Ti", 0.2249, 0.2761, 0.7199], ["Ti", 0.9258, 0.9709, 0.8821], ["Ti", 0.673, 0.7716, 0.8357], ["Ti", 0.7888, 0.6912, 0.7145], ["O", 0.0218, 0.9966, 0.6206], ["Ti", 0.3265, 0.886, 0.7452], ["O", 0.9905, 0.8563, 0.8726], ["O", 0.3317, 0.6829, 0.964], ["O", 0.6601, 0.7301, 0.6976], ["Ba", 0.7942, 0.3011, 0.7988], ["O", 0.5512, 0.5636, 0.8134], ["O", 0.0864, 0.5452, 0.7785], ["O", 0.665, 0.8213, 0.6231], ["Ba", 0.2666, 0.5357, 0.8167], ["O", 0.3864, 0.3625, 0.6969], ["O", 0.523, 0.8053, 0.8249], ["O", 0.0225, 0.0138, 0.9649], ["O", 0.1553, 0.3339, 0.6193], ["Ba", 0.5462, 0.2865, 0.7282], ["O", 0.0218, 0.4907, 0.9653], ["Ti", 0.697, 0.5783, 0.7887], ["O", 0.6834, 0.3422, 0.9632], ["Ti", 0.2006, 0.0244, 0.9398], ["Ba", 0.9451, 0.6134, 0.9312], ["O", 0.2876, 0.9424, 0.9185], ["O", 0.5128, 0.0381, 0.7505], ["O", 0.2943, 0.0941, 0.8573], ["Ba", 0.3659, 0.1757, 0.802], ["Ba", 0.4444, 0.6337, 0.7337], ["O", 0.7969, 0.7956, 0.808], ["Ti", 0.0102, 0.3254, 0.875], ["O", 0.2717, 0.2278, 0.7529], ["Ba", 0.6858, 0.1886, 0.925], ["Ba", 0.1644, 0.3664, 0.9403], ["Ti", 0.367, 0.849, 0.9418], ["Ba", 0.0258, 0.5212, 0.7236], ["O", 0.4504, 0.455, 0.618], ["O", 0.7231, 0.0276, 0.7784], ["O", 0.8214, 0.6722, 0.9651], ["Ti", 0.5424, 0.9298, 0.7934], ["O", 0.1743, 0.1266, 0.9133], ["O", 0.1687, 0.8389, 0.9647], ["O", 0.8364, 0.1698, 0.6219], ["O", 0.8432, 0.8548, 0.9179], ["O", 0.648, 0.6366, 0.8653], ["Ba", 0.5688, 0.6456, 0.9215], ["Ti", 0.7072, 0.0921, 0.7319], ["O", 0.6373, 0.3806, 0.8415], ["O", 0.1856, 0.4129, 0.7284], ["Ba", 0.7834, 0.3138, 0.6577], ["O", 0.8664, 0.6864, 0.6189], ["O", 0.7058, 0.6564, 0.752], ["Ti", 0.0253, 0.8432, 0.6392], ["O", 0.1865, 0.44, 0.8893], ["O", 0.2983, 0.7579, 0.7177], ["O", 0.8977, 0.3846, 0.895], ["Ba", 0.6449, 0.5915, 0.6516], ["O", 0.3919, 0.7823, 0.7724], ["Ba", 0.8173, 0.9949, 0.668], ["O", 0.438, 0.3686, 0.8875], ["O", 0.2815, 0.0037, 0.7181], ["O", 0.3249, 0.1578, 0.965], ["Ba", 0.9024, 0.5901, 0.856]]}, "definitions": "The barrier for holes is the channel's valence edge less the insulator's, and that for electrons is the insulator's conduction edge less the channel's. By our own rule, the glass's valence edge passes over one filled level for every 20 anions, which in oxides usually puts it 0.2 to 0.7 eV under the highest, and with nitrogen can put it further. Its conduction edge passes over up to as many empty levels that are spread over fewer than ten atoms.", "run_times": ["r²SCAN and HSE06 on the channel's crystal (8 atoms): 8 s on 16 vCPUs (Intel Xeon).", "melt, quench and vibrations of the glass with PET-MAD, 6 runs (100 atoms): 1,839 to 3,179 s each on 4 vCPUs (AMD EPYC).", "r²SCAN relaxation of the glass in the DFT code, 6 runs (100 atoms): 161 to 1,033 s each on 16 vCPUs (AMD EPYC, Intel Xeon).", "levels of the glass in the DFT code, once with HSE06 and twice with dielectric-dependent PBE0, 6 runs (100 atoms): 462 to 707 s each on 16 vCPUs (AMD EPYC, Intel Xeon).", "melt and quench of the insulator on the channel with PET-MAD, 10 runs (270 atoms): 607 to 2,764 s each on 16 vCPUs (AMD EPYC, Intel Xeon).", "r²SCAN relaxation of the stack in the DFT code, 10 runs (366 atoms): 213 to 989 s each on 16 vCPUs (AMD EPYC, Intel Xeon)."]}